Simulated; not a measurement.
{"material": "amorphous SiO₂/largely crystalline HfO₂ with an oxide layer of 75% Mg and 25% B", "family": "dipole layers between amorphous silica and largely crystalline hafnia", "design": {"dopant": "Mg", "codopant": "B", "share": 25}, "added_cations_1e14_per_cm2": {"B": 1.81, "Mg": 5.44}, "method": "Learned potentials made this structure. NEP89 quenched the two films, and PET-MAD relaxed them, and then, with every mass set to 25 u, melted the middle of the stack at 5000 K, held it at 3200 K for 4.5 ps, cooled it to 1400 K in 9 ps and then to 100 K, and relaxed it. r²SCAN at 500 eV (PAW, Γ point, dipole correction) then relaxed it for up to 12 steps, towards 0.12 eV/Å. Atoms tagged 0 stayed where the potentials put them, and those tagged 2 moved as one body. The undoped stacks' and crystalline oxides' values were calculated beforehand in the DFT code, with the same PAW files. A threshold shift is the vacuum step of a blank, which is the same stack with a layer of HfO₂, less this stack's.", "check_against_measurements": "This method missed its check: for six elements, differences between mean shifts were 0.32 V off, where 0.25 was allowed and predicting no change gives 0.44. That supports a large change's direction, and not its size. The other quantities are unchecked.", "limits": "There is no silicon channel, gate metal or fixed charge, and the layer was put at the interface by hand. The potentials have no explicit long-range electrostatics. PET-MAD's energies favour large dipoles more than r²SCAN's do, so it probably exaggerates differences between layers. The slab's free faces can set its gap. The melt's height is fixed by an assumed volume for each oxide, which the added thickness mostly repeats.", "note": "This is one small glass. Its step scatters from glass to glass by 0.6 to 1.2 V, depending on the layer, so only the mean of many is a prediction. A state's shares are as the DFT code divides it among the atoms, and another division would give other shares.", "zero_of_the_shifts": "The blank only adds HfO₂ to HfO₂, which should shift nothing, yet its vacuum step lies 0.26 ± 0.05 V from that of the stack with no layer, for an unknown cause. So the zero of these shifts is unsure by about that much, and those from the blank were mostly more negative than the measured ones. This layer's mean shift is negative from the blank and positive from the stack with no layer, so the calculation doesn't show which way it moves a threshold.", "threshold_shift_of_all_cells_V": {"mean": -0.248, "standard_error": 0.075, "cells": 127, "mean_from_the_stack_with_no_layer": 0.017}, "r2SCAN": {"vacuum_step_hafnia_less_silica_eV": -0.713, "slab_gap_eV": 4.174, "highest_filled_state_shares": {"O": 0.94, "Si": 0.01, "Hf": 0.03, "Mg": 0.01, "B": 0.0}, "lowest_empty_state_shares": {"O": 0.39, "Si": 0.0, "Hf": 0.61, "Mg": 0.0, "B": 0.0}, "threshold_shift_V": -0.715, "largest_force_left_eV_per_angstrom": 0.077, "dopants": {"B": {"effective_coordination_number": 2.93, "oxygen_bond_angstrom": 1.374, "share_of_its_oxygens_on_Si": 0.67, "share_of_its_oxygens_on_Hf": 0.5}, "Mg": {"effective_coordination_number": 4.7, "oxygen_bond_angstrom": 2.065, "share_of_its_oxygens_on_Si": 0.73, "share_of_its_oxygens_on_Hf": 0.62}}, "Si_O_Si_bridges": 36, "oxygens_on_one_Si": 24, "O_O_bonds": 0}, "structure_from_the_learned_potentials": {"cell_angstrom": [10.5, 10.5, 28.0], "elements": "O Si Si Si O O O Si O O O Si Si O Si O Si Si Si O Si O O Si O O O Si Si O O O O O Si O O Si O O Si O O O O Si O O Si O O O O Si O Si O O O Si Si O O Si O O O O O O O O O O O O O O O Hf O O O Hf O O O Hf O O Hf O Hf O O O O Hf O O O Hf O O Hf O O Hf Hf Hf O O O Hf O Hf O O O O O Hf Hf Hf Hf O O O Hf Hf O O Hf O O O Hf Hf Hf O Hf O O O O O Mg O Mg Mg B O O Mg O Mg O Mg B O O", "tags": "00111100000110111001000110100110001110100111110011010100111110001101111012212111111212121221211121122221122121122121221212122111122212221121222111111111111111111", "positions_angstrom": [[3.377, 3.662, 5.751], [4.443, 4.417, 6.735], [7.283, 6.728, 8.847], [6.069, 8.202, 15.922], [8.45, 5.243, 12.462], [2.974, 7.211, 12.009], [4.053, 10.207, 8.2], [3.452, 9.07, 7.197], [10.32, 10.194, 5.565], [0.429, 7.787, 6.848], [9.6, 4.135, 7.062], [9.731, 8.07, 15.413], [4.825, 10.009, 9.651], [0.727, 4.237, 5.107], [5.519, 1.762, 14.055], [4.726, 0.968, 10.413], [0.053, 2.048, 13.407], [1.226, 7.245, 8.196], [0.24, 4.218, 8.181], [1.228, 1.589, 14.402], [5.361, 7.169, 6.679], [0.87, 9.965, 8.02], [9.397, 2.346, 5.074], [9.266, 4.961, 13.822], [0.847, 1.316, 9.78], [4.699, 8.564, 6.293], [6.81, 2.602, 11.452], [9.644, 3.925, 5.476], [10.428, 0.563, 8.695], [4.004, 8.734, 10.287], [9.071, 10.48, 9.362], [4.219, 6.012, 6.612], [7.773, 5.666, 7.707], [6.551, 6.678, 5.687], [0.932, 2.788, 10.447], [4.798, 3.741, 10.709], [10.314, 3.687, 9.643], [0.819, 9.331, 6.519], [4.677, 1.358, 15.346], [2.749, 7.837, 8.034], [1.814, 3.294, 5.954], [8.323, 7.987, 9.001], [8.783, 7.913, 14.086], [4.529, 2.077, 12.781], [3.732, 8.904, 14.12], [2.929, 7.439, 10.422], [6.019, 4.172, 6.342], [0.948, 5.666, 8.292], [8.025, 9.344, 9.871], [6.451, 9.758, 9.637], [9.992, 1.498, 7.441], [9.536, 3.299, 13.837], [1.41, 1.772, 5.543], [3.633, 4.382, 9.746], [2.364, 9.515, 6.069], [7.235, 5.285, 6.197], [0.22, 5.711, 13.92], [2.325, 3.564, 10.229], [1.357, 7.606, 9.853], [2.908, 5.359, 15.94], [5.23, 2.239, 11.299], [4.112, 3.984, 8.26], [5.928, 7.349, 8.207], [10.37, 1.303, 5.86], [7.053, 6.13, 10.315], [0.661, 2.607, 12.007], [1.483, 3.366, 7.552], [8.333, 8.992, 11.43], [4.672, 9.08, 16.304], [6.278, 8.289, 12.712], [3.534, 5.986, 9.86], [8.346, 4.826, 5.081], [5.471, 6.964, 15.066], [3.342, 5.385, 21.109], [10.341, 0.134, 21.106], [5.664, 5.554, 12.999], [6.841, 7.912, 20.918], [9.735, 9.651, 15.842], [5.106, 1.56, 19.16], [3.214, 7.761, 18.645], [8.788, 3.946, 18.36], [1.482, 3.94, 18.916], [1.232, 8.881, 18.086], [10.342, 3.911, 22.494], [1.628, 1.393, 19.354], [8.59, 2.617, 22.866], [8.512, 6.648, 19.201], [1.591, 1.248, 21.388], [6.566, 9.828, 18.045], [5.091, 7.87, 22.874], [3.342, 3.91, 22.491], [2.512, 10.022, 15.838], [5.093, 1.247, 21.388], [3.199, 1.802, 17.295], [1.56, 6.737, 19.333], [3.187, 6.498, 17.078], [3.34, 2.658, 20.905], [6.148, 4.905, 15.062], [6.959, 9.366, 15.281], [1.595, 5.057, 22.925], [3.341, 0.132, 21.103], [8.592, 6.503, 21.406], [1.591, 2.617, 22.859], [6.634, 0.73, 13.444], [10.371, 2.816, 18.811], [8.592, 10.314, 22.922], [10.342, 5.387, 21.113], [5.062, 0.571, 17.409], [10.341, 9.167, 22.501], [1.836, 0.226, 17.758], [6.665, 4.487, 16.962], [5.092, 2.616, 22.86], [10.334, 2.662, 20.907], [6.971, 8.058, 18.876], [5.092, 5.056, 22.924], [10.308, 7.649, 18.74], [10.333, 7.914, 20.919], [8.589, 7.871, 22.88], [9.437, 0.844, 13.242], [6.84, 2.66, 20.906], [5.108, 7.228, 19.205], [8.591, 1.25, 21.391], [8.522, 0.311, 17.605], [5.094, 6.499, 21.402], [6.843, 3.909, 22.494], [6.941, 7.352, 16.998], [8.915, 9.167, 18.681], [9.732, 7.089, 16.734], [4.598, 7.288, 13.178], [3.342, 9.165, 22.497], [6.844, 5.385, 21.11], [1.593, 10.312, 22.919], [7.701, 9.538, 13.398], [5.09, 10.312, 22.92], [1.589, 7.871, 22.872], [8.593, 5.058, 22.926], [6.75, 3.193, 18.538], [3.278, 3.101, 18.901], [6.842, 9.165, 22.5], [4.952, 4.09, 18.869], [1.592, 6.5, 21.402], [6.842, 0.132, 21.106], [3.339, 7.91, 20.917], [10.432, 1.251, 17.389], [6.909, 1.654, 17.169], [6.502, 3.063, 14.264], [7.786, 7.04, 11.964], [8.604, 1.444, 19.248], [6.614, 4.625, 11.503], [2.832, 2.586, 15.462], [3.606, 9.328, 15.365], [4.214, 4.476, 15.431], [1.877, 4.17, 16.193], [8.359, 5.559, 17.144], [2.463, 6.25, 14.57], [7.92, 2.241, 13.033], [0.755, 7.916, 14.696], [0.888, 10.142, 14.747], [1.16, 6.613, 14.344], [8.301, 5.258, 15.088], [3.589, 9.815, 18.4]]}, "structure_after_r2SCAN": {"cell_angstrom": [10.5, 10.5, 28.0], "elements": "O Si Si Si O O O Si O O O Si Si O Si O Si Si Si O Si O O Si O O O Si Si O O O O O Si O O Si O O Si O O O O Si O O Si O O O O Si O Si O O O Si Si O O Si O O O O O O O O O O O O O O O Hf O O O Hf O O O Hf O O Hf O Hf O O O O Hf O O O Hf O O Hf O O Hf Hf Hf O O O Hf O Hf O O O O O Hf Hf Hf Hf O O O Hf Hf O O Hf O O O Hf Hf Hf O Hf O O O O O Mg O Mg Mg B O O Mg O Mg O Mg B O O", "tags": "00111100000110111001000110100110001110100111110011010100111110001101111012212111111212121221211121122221122121122121221212122111122212221121222111111111111111111", "positions_angstrom": [[3.377, 3.662, 5.751], [4.443, 4.417, 6.735], [7.271, 6.715, 8.859], [5.742, 8.156, 15.926], [8.25, 5.195, 12.498], [2.827, 7.18, 11.965], [4.053, 10.207, 8.2], [3.452, 9.07, 7.197], [10.32, 10.194, 5.565], [0.429, 7.787, 6.848], [9.6, 4.135, 7.062], [9.45, 8.036, 15.378], [4.806, 9.99, 9.654], [0.727, 4.237, 5.107], [5.262, 1.71, 14.064], [4.679, 0.94, 10.41], [-0.144, 2.054, 13.389], [1.226, 7.245, 8.196], [0.24, 4.218, 8.181], [1.024, 1.572, 14.38], [5.361, 7.169, 6.679], [0.87, 9.965, 8.02], [9.397, 2.346, 5.074], [9.014, 4.917, 13.884], [0.809, 1.322, 9.808], [4.699, 8.564, 6.293], [6.699, 2.574, 11.513], [9.644, 3.925, 5.476], [10.428, 0.563, 8.695], [3.98, 8.712, 10.289], [9.067, 10.456, 9.356], [4.219, 6.012, 6.612], [7.773, 5.666, 7.707], [6.551, 6.678, 5.687], [0.859, 2.8, 10.467], [4.727, 3.719, 10.699], [10.267, 3.689, 9.626], [0.819, 9.331, 6.519], [4.349, 1.305, 15.306], [2.749, 7.837, 8.034], [1.814, 3.294, 5.954], [8.313, 7.972, 9.029], [8.521, 7.814, 14.04], [4.351, 2.038, 12.74], [3.499, 8.87, 14.078], [2.875, 7.436, 10.392], [6.019, 4.172, 6.342], [0.948, 5.666, 8.292], [8.003, 9.339, 9.884], [6.43, 9.755, 9.622], [9.992, 1.498, 7.441], [9.32, 3.263, 13.882], [1.41, 1.772, 5.543], [3.576, 4.372, 9.736], [2.364, 9.515, 6.069], [7.235, 5.285, 6.197], [-0.048, 5.667, 13.985], [2.26, 3.565, 10.234], [1.307, 7.636, 9.823], [2.608, 5.325, 15.916], [5.13, 2.22, 11.304], [4.112, 3.984, 8.26], [5.928, 7.349, 8.207], [10.37, 1.303, 5.86], [7.016, 6.113, 10.319], [0.493, 2.665, 12.016], [1.483, 3.366, 7.552], [8.238, 9.004, 11.459], [4.346, 9.026, 16.292], [6.114, 8.267, 12.666], [3.476, 5.977, 9.832], [8.346, 4.826, 5.081], [5.177, 6.919, 15.046], [2.921, 5.384, 21.094], [9.92, 0.133, 21.091], [5.45, 5.516, 12.98], [6.42, 7.912, 20.904], [9.423, 9.638, 15.713], [4.694, 1.533, 19.149], [2.814, 7.75, 18.62], [8.388, 3.934, 18.408], [1.084, 3.902, 18.873], [0.825, 8.878, 18.047], [9.921, 3.91, 22.48], [1.218, 1.351, 19.32], [8.169, 2.616, 22.851], [8.117, 6.647, 19.188], [1.17, 1.247, 21.374], [6.164, 9.801, 18.031], [4.669, 7.869, 22.859], [2.921, 3.909, 22.476], [2.193, 9.946, 15.789], [4.672, 1.246, 21.374], [2.816, 1.761, 17.255], [1.154, 6.739, 19.313], [2.842, 6.47, 17.057], [2.919, 2.658, 20.89], [5.852, 4.861, 15.075], [6.682, 9.275, 15.276], [1.174, 5.057, 22.91], [2.92, 0.131, 21.088], [8.17, 6.502, 21.391], [1.17, 2.616, 22.844], [6.418, 0.686, 13.513], [9.974, 2.792, 18.798], [8.171, 10.313, 22.908], [9.921, 5.386, 21.098], [4.664, 0.535, 17.399], [9.919, 9.166, 22.486], [1.429, 0.212, 17.696], [6.306, 4.465, 16.973], [4.67, 2.615, 22.846], [9.913, 2.662, 20.892], [6.57, 8.05, 18.876], [4.671, 5.056, 22.909], [9.915, 7.658, 18.73], [9.911, 7.913, 20.905], [8.168, 7.87, 22.866], [9.263, 0.835, 13.21], [6.419, 2.66, 20.891], [4.698, 7.23, 19.196], [8.17, 1.249, 21.376], [8.113, 0.311, 17.598], [4.672, 6.498, 21.387], [6.422, 3.908, 22.479], [6.569, 7.298, 17.022], [8.513, 9.163, 18.646], [9.387, 7.095, 16.715], [4.437, 7.278, 13.136], [2.92, 9.165, 22.483], [6.422, 5.385, 21.096], [1.172, 10.312, 22.904], [7.495, 9.504, 13.426], [4.669, 10.311, 22.905], [1.168, 7.87, 22.858], [8.172, 5.058, 22.912], [6.35, 3.158, 18.55], [2.877, 3.059, 18.874], [6.42, 9.164, 22.485], [4.548, 4.057, 18.843], [1.17, 6.499, 21.388], [6.421, 0.131, 21.091], [2.918, 7.909, 20.902], [10.01, 1.237, 17.36], [6.505, 1.636, 17.158], [6.233, 3.009, 14.315], [7.709, 7.034, 12.006], [8.178, 1.429, 19.235], [6.501, 4.619, 11.526], [2.544, 2.576, 15.432], [3.302, 9.273, 15.326], [3.916, 4.438, 15.41], [1.574, 4.141, 16.158], [7.983, 5.556, 17.192], [2.198, 6.224, 14.549], [7.71, 2.199, 13.144], [0.484, 7.882, 14.687], [0.608, 10.109, 14.642], [0.894, 6.579, 14.366], [8.012, 5.19, 15.122], [3.178, 9.798, 18.365]]}, "run_times": ["melt and quench of 2 cells with the learned potential PET-MAD, 64 runs (161 atoms): 2,740 to 5,607 s each on 4 vCPUs (AMD EPYC, Intel Xeon).", "r²SCAN relaxation, 128 runs (161 atoms): 110 to 922 s each on 16 vCPUs (AMD EPYC, Intel Xeon).", "HSE06 single point, 4 runs (161 atoms): 529 to 701 s each on 16 vCPUs (AMD EPYC, Intel Xeon)."]}